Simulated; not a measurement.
{"formula": "Cs3Nb2AsSe11", "space_group": "Cc", "property": "relaxed structure and ground state", "method": {"name": "AM05", "program": "VASP 6.6.1", "in_general": "The crystal is relaxed with density functional theory in VASP, a plane-wave PAW code, using AM05, a GGA functional, with spin. DFT starts from a learned potential's guess (PET-MAD or PET-OMat) where that lies near the starting structure, and from the starting structure too where the guess goes far. A few collinear magnetic orders are tried wherever a moment survives, and the relaxation keeps the starting symmetry unless such an order lowers it. All this is at 0 K, for perfectly ordered crystals, without zero-point energy, spin–orbit coupling, a Hubbard U or long-range dispersion forces. VASP gives the energies, forces and stresses, and our own optimiser moves the atoms and the cell, with the stress corrected for the finite cutoff."}, "values": {"volume_Å3_per_atom": 32.95, "density_g_per_cm3": 4.53, "formation_energy_eV_per_atom": -0.762, "band_gap_eV": 1.15, "least_direct_gap_eV": 1.25, "magnetic_order": "none"}, "structure": {"cell": {"a": 15.271, "b": 14.321, "c": 10.293, "beta": 95.6}, "sites": [["Cs", "4a", 0, 0.0719, 0], ["Cs", "4a", 0.1113, 0.4184, 0.7663], ["Cs", "4a", 0.253, 0.0722, 0.6577], ["Nb", "4a", 0.1967, 0.2333, 0.2724], ["Nb", "4a", 0.3785, 0.3067, 0.0869], ["As", "4a", 0.4645, 0.1789, 0.8258], ["Se", "4a", 0.0256, 0.1612, 0.6631], ["Se", "4a", 0.0887, 0.3075, 0.0957], ["Se", "4a", 0.1101, 0.3322, 0.4321], ["Se", "4a", 0.1352, 0.0893, 0.3271], ["Se", "4a", 0.2091, 0.2178, 0.0221], ["Se", "4a", 0.2928, 0.459, 0.0336], ["Se", "4a", 0.2961, 0.4014, 0.2503], ["Se", "4a", 0.315, 0.263, 0.4658], ["Se", "4a", 0.3636, 0.1822, 0.2821], ["Se", "4a", 0.3861, 0.1278, 0.0128], ["Se", "4a", 0.4002, 0.3294, 0.8394]], "relaxed_in": "AM05", "starting_structure": "a measured one from the Crystallography Open Database", "before_relaxation": {"space_group": "Cc", "cell": {"a": 15.254, "b": 13.748, "c": 10.187, "beta": 98.37}, "sites": [["Cs", "4a", 0, 0.0683, 0], ["Cs", "4a", 0.1088, 0.4239, 0.7581], ["Cs", "4a", 0.2521, 0.0761, 0.6726], ["Nb", "4a", 0.1986, 0.2302, 0.2736], ["Nb", "4a", 0.3805, 0.2973, 0.0875], ["As", "4a", 0.4662, 0.1649, 0.8272], ["Se", "4a", 0.0277, 0.1669, 0.6697], ["Se", "4a", 0.0895, 0.3078, 0.084], ["Se", "4a", 0.1156, 0.336, 0.4323], ["Se", "4a", 0.1316, 0.0873, 0.3293], ["Se", "4a", 0.2045, 0.2109, 0.0186], ["Se", "4a", 0.2949, 0.4583, 0.0279], ["Se", "4a", 0.3017, 0.4036, 0.2461], ["Se", "4a", 0.3247, 0.2558, 0.4738], ["Se", "4a", 0.3655, 0.17, 0.2918], ["Se", "4a", 0.3957, 0.1104, 0.0126], ["Se", "4a", 0.3973, 0.3198, 0.8341]]}}, "measured": ["Measured at an unlisted temperature: a = 15.254 Å, b = 13.748 Å, c = 10.187 Å and β = 98.37° (Do and Kanatzidis, Journal of Alloys and Compounds 381, 41, 2004; COD 1536475). The relaxed volume is 6.0% larger. In the measured cell, the relaxed fractional coordinates put every atom within 0.27 Å of its measured place. One Cs atom's nearest As in the measured crystal lies at 4.08 Å, and in the relaxed one those two lie 4.43 Å apart. Either the calculation or the measurement may be at fault, since published coordinates are often much less sure than the cell."], "notes_on_the_results": {"notes": ["Relaxed Cs₃Nb₂AsSe₁₁: space group Cc, 34 atoms in the primitive cell, 32.95 Å³ per atom, 4.53 g/cm³", "Neighbours: Cs1 has 11 Se at 3.60 to 4.19 Å [1 more Se at 4.57 Å]. Cs2 has 11 Se at 3.65 to 4.30 Å and 1 As at 4.43 Å [1 more Se at 4.58 Å]. Cs3 has 9 Se at 3.50 to 4.41 Å and 1 As at 3.83 Å [2 more Se at 4.62 to 4.64 Å]. Nb1 and Nb2 have 7 Se at 2.35 to 2.90 Å [distorted NbSe₇ pentagonal bipyramid]. As has 3 Se (2 at 2.38 and 1 at 2.48 Å) and 2 Cs at 3.83 and 4.43 Å. Se1 and Se4 have 1 Nb at 2.35 to 2.36 Å and 4 Cs at 3.50 to 4.02 Å. Se2 and Se6 have 1 Se at 2.37 to 2.42 Å, 1 Nb at 2.56 to 2.57 Å (Se–Se–Nb 63°) and 3 Cs (2 at 3.60 to 3.79 and 1 at 4.22 to 4.30 Å). Se3 and Se11 have 1 As at 2.38 Å, 1 Nb at 2.62 Å (As–Se–Nb 92 to 100°) and 2 Cs at 3.65 to 4.19 Å. Se5 has 1 Se at 2.42 Å, 2 Nb at 2.61 and 2.90 Å and 4 Cs at 3.80 to 4.41 Å. Se7 has 1 Se at 2.37 Å, 2 Nb at 2.58 and 2.87 Å and 2 Cs at 3.84 and 3.86 Å. Se8 has 1 Se at 2.40 Å, 1 Nb at 2.59 Å (Se–Se–Nb 64°) and 2 Cs at 3.55 and 3.67 Å. Se9 has 2 Se at 2.40 and 2.93 Å, 2 Nb at 2.64 and 2.71 Å and 2 Cs at 4.07 and 4.16 Å. Se10 has 1 As at 2.48 Å, 1 Nb at 2.68 Å, 2 Se at 2.93 and 3.00 Å and 3 Cs (1 at 3.89, 1 at 4.08 and 1 at 4.16 Å). The shortest Nb–Nb distance is 3.67 Å.", "Formation energy: −0.762 eV per atom, from bcc Cs (space group Im-3m), bcc Nb (space group Im-3m), grey As (space group R-3m) and trigonal Se (space group P3_121).", "Magnetism: no moments survive from a start with parallel spins.", "Band gap (AM05): 1.15 eV, indirect, from Γ to a point near k = (0.95, 0, −0.45). The least direct gap is 1.25 eV, at a point near k = (0.9, 0, −0.43). Here k is in the reciprocal axes of the conventional cell."]}, "run_times": {"this_calculation": ["The learned potential PET-MAD, first guess at the structure, which DFT may not use (34 atoms): 17 s on 4 vCPUs (AMD EPYC).", "VASP, AM05 single point, 2 runs (34 atoms): 4.1 min (9 k-points, spin-polarised, light settings) and 6.0 min (24 k-points) on 32 vCPUs (AMD EPYC).", "The learned potential PET-OMat, finite-difference Hessian to precondition DFT's relaxation (34 atoms): 18 s on 4 vCPUs (AMD EPYC).", "VASP, AM05 relaxation (34 atoms, 9 k-points, 6 steps): 21 min on 32 vCPUs (AMD EPYC).", "VASP, AM05 single point with band energies (34 atoms, 12 k-points, bands at 96 k-points): 26 min on 32 vCPUs (AMD EPYC).", "Together these used 31 vCPU-hours."]}}